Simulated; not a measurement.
{"formula": "La2HfN2Te2", "space_group": "I4/mmm", "property": "Bader charges", "method": {"name": "r²SCAN, with Bader's analysis of the density", "program": "our DFT code", "known_error": "In our tests on over 100 crystals, our DFT code's and VASP's mean charges of an element differed by 0.01 e in the median, and by about 0.3 e at most, in perchlorates, where our DFT code's match a calculation with all the electrons."}, "notes": ["A Bader charge is not an oxidation state: in a salt it's usually smaller, and in an alloy it also counts how the atoms share the space.", "Our own script averages the atoms' charges, and gives any maximum of the density on a bond between two like atoms of a non-metal or metalloid to those atoms.", "The values leave out spin–orbit coupling.", "The remaining notes are on the crystal's structure and ground state.", "With spin–orbit coupling a gap in r²SCAN is usually too narrow, so it needn't be nearer the real one than the gap without."], "caution": "The crystal's structure or ground state is in some doubt; see the notes after the results.", "values": {"mean_charges_e": {"La": 1.81, "Hf": 2.24, "N": -1.8, "Te": -1.13}, "mean_basin_volumes_Å3": {"La": 20.7, "Hf": 11.5, "N": 14.4, "Te": 39.3}}, "structure": {"cell": {"a": 4.319, "c": 17.189}, "sites": [["La", "4e", 0, 0, 0.3997], ["Hf", "2a", 0, 0, 0], ["N", "4c", 0, 0.5, 0], ["Te", "4e", 0, 0, 0.1747]], "relaxed_in": "r²SCAN", "starting_structure": "a calculated one from the Alexandria database"}, "ground_state": {"method": "r²SCAN", "program": "our DFT code", "energy_above_hull_meV_per_atom": 73, "magnetic_order": "none"}, "notes_on_the_results": {"notes": ["The remaining notes are on the crystal's structure and ground state.", "Without spin–orbit coupling, a narrow gap in r²SCAN of a compound of Sb, Te, Hg or Tl can be too wide as well as too narrow."]}, "run_times": {"this_property": ["Our DFT code, r²SCAN single point with Bader charges (7 atoms, 243 k-points): 13 s on 4 vCPUs (AMD EPYC)."]}}